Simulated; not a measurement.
{"formula": "TiAg", "space_group": "P4/nmm", "property": "formation and cohesive energy", "units": {"formation energy": "eV per atom", "cohesive energy": "eV per atom"}, "notes": ["These energies are for 0 K, without zero-point motion, and without spin–orbit coupling unless their method names it.", "The starting structure is a calculated one from the Materials Project, with 4 atoms in the primitive cell.", "A method without structure_from relaxed the crystal itself. Its time sums all of its runs on this crystal, with any search of magnetic orders. A method with structure_from starts from that ground state, whose runs its time leaves out, and so does one with relaxed_again_from, which then relaxes the crystal by its own method. Runs on elements and free atoms, which many crystals share, are mostly left out too. Machines differ, so like runs' times can differ severalfold. K-points are counted before symmetry."], "calculated": {"learned potentials": [{"method": "MACE-MPA-0 (a learned potential that was trained on PBE), at its own relaxed structure and not DFT's", "program": "UPET 0.3.1; MACE 0.3.16; ASE 3.30", "values": {"formation energy": -0.065}, "vCPU_hours": 0.33, "longest_run": "The learned potentials MACE-MPA-0, PET-MAD, PET-OMat and PET-OMATPES, relaxation in each (2 atoms): 41 s on 4 vCPUs (AMD EPYC)", "time_is_shared_with": ["PET-MAD", "PET-OMATPES", "PET-OMat"]}, {"method": "PET-MAD (a learned potential that was trained on r²SCAN), at its own relaxed structure and not DFT's", "program": "UPET 0.3.1; MACE 0.3.16; ASE 3.30", "values": {"formation energy": -0.063}, "vCPU_hours": 0.33, "longest_run": "The learned potentials MACE-MPA-0, PET-MAD, PET-OMat and PET-OMATPES, relaxation in each (2 atoms): 41 s on 4 vCPUs (AMD EPYC)", "time_is_shared_with": ["PET-OMATPES", "PET-OMat", "MACE-MPA-0"]}, {"method": "PET-OMat (a learned potential that was trained on PBE), at its own relaxed structure and not DFT's", "program": "UPET 0.3.1; MACE 0.3.16; ASE 3.30", "values": {"formation energy": -0.064}, "vCPU_hours": 0.33, "longest_run": "The learned potentials MACE-MPA-0, PET-MAD, PET-OMat and PET-OMATPES, relaxation in each (2 atoms): 41 s on 4 vCPUs (AMD EPYC)", "time_is_shared_with": ["PET-MAD", "PET-OMATPES", "MACE-MPA-0"]}, {"method": "PET-OMATPES (a learned potential that was trained on r²SCAN), at its own relaxed structure and not DFT's", "program": "UPET 0.3.1; MACE 0.3.16; ASE 3.30", "values": {"formation energy": -0.06}, "vCPU_hours": 0.33, "longest_run": "The learned potentials MACE-MPA-0, PET-MAD, PET-OMat and PET-OMATPES, relaxation in each (2 atoms): 41 s on 4 vCPUs (AMD EPYC)", "time_is_shared_with": ["PET-MAD", "PET-OMat", "MACE-MPA-0"]}], "the local density approximation": [{"method": "LDA", "program": "our DFT code", "notes": ["Its PAW files were made for PBE, and in tests two programs' LDA formation energies typically differed by 0.01 eV per atom, and by 0.02 in oxides."], "values": {"formation energy": -0.083}, "vCPU_hours": 0.064, "longest_run": "Our DFT code, LDA relaxation (4 atoms, 3,380 k-points, 6 steps): 19 s on 4 vCPUs (AMD EPYC)"}], "GGAs": [{"method": "AM05", "program": "VASP 6.6.1", "values": {"formation energy": -0.074}}, {"method": "BLYP", "program": "our DFT code", "values": {"formation energy": -0.08}, "vCPU_hours": 0.079, "longest_run": "Our DFT code, BLYP relaxation (4 atoms, 2,890 k-points, 7 steps): 34 s on 4 vCPUs (AMD EPYC)"}, {"method": "PBE", "program": "VASP 6.6.1", "values": {"formation energy": -0.072}}, {"method": "PBE", "program": "our DFT code", "values": {"formation energy": -0.074}, "vCPU_hours": 0.076, "longest_run": "Our DFT code, PBE relaxation (4 atoms, 3,072 k-points, 6 steps): 30 s on 4 vCPUs (AMD EPYC)"}, {"method": "PBEsol", "program": "our DFT code", "values": {"formation energy": -0.078}, "vCPU_hours": 0.062, "longest_run": "Our DFT code, PBEsol relaxation (4 atoms, 3,072 k-points, 5 steps): 16 s on 4 vCPUs (AMD EPYC)"}, {"method": "PBEsol", "program": "VASP 6.6.1", "values": {"formation energy": -0.081}}, {"method": "revPBE", "program": "our DFT code", "values": {"formation energy": -0.066}, "vCPU_hours": 0.061, "longest_run": "Our DFT code, revPBE relaxation (4 atoms, 2,890 k-points, 6 steps): 18 s on 4 vCPUs (AMD EPYC)"}, {"method": "RPBE", "program": "our DFT code", "values": {"formation energy": -0.064}, "vCPU_hours": 0.063, "longest_run": "Our DFT code, RPBE relaxation (4 atoms, 2,890 k-points, 4 steps): 13 s on 4 vCPUs (AMD EPYC)"}], "GGAs with dispersion forces": [{"method": "BEEF-vdW", "program": "VASP 6.6.1", "values": {"formation energy": -0.044}}, {"method": "optB86b-vdW", "program": "VASP 6.6.1", "values": {"formation energy": -0.074}}, {"method": "optB88-vdW", "program": "VASP 6.6.1", "values": {"formation energy": -0.082}}, {"method": "PBE+D3", "program": "our DFT code", "values": {"formation energy": -0.069}, "vCPU_hours": 0.071, "longest_run": "Our DFT code, PBE+D3 relaxation (4 atoms, 3,072 k-points, 6 steps): 26 s on 4 vCPUs (AMD EPYC)"}, {"method": "rev-vdW-DF2", "program": "VASP 6.6.1", "values": {"formation energy": -0.075}}, {"method": "revPBE+D3", "program": "our DFT code", "values": {"formation energy": -0.065}, "vCPU_hours": 0.076, "longest_run": "Our DFT code, revPBE+D3 relaxation (4 atoms, 3,240 k-points, 6 steps): 27 s on 4 vCPUs (AMD EPYC)"}, {"method": "rVV10", "program": "VASP 6.6.1", "values": {"formation energy": -0.063}}, {"method": "vdW-DF-cx", "program": "VASP 6.6.1", "values": {"formation energy": -0.08}}, {"method": "vdW-DF2", "program": "VASP 6.6.1", "values": {"formation energy": -0.057}}, {"method": "vdW-DF3-opt2", "program": "VASP 6.6.1", "values": {"formation energy": -0.075}}, {"method": "BEEF-vdW, with its ensemble's spread", "program": "VASP 6.6.1", "relaxed_again_from": "r²SCAN", "uncertainty_of_the_calculation": {"formation energy": 0.06}, "values": {"formation energy": -0.044}}], "meta-GGAs": [{"method": "LAK", "program": "VASP 6.6.1", "notes": ["Its formation energy is from ω-Ti (space group P6/mmm, ferrimagnetic in LAK, unlike the real metal; LAK puts this form 16 meV per atom lower than hcp Ti) and fcc Ag (space group Fm-3m)."], "values": {"formation energy": 0.024}}, {"method": "MS2", "program": "VASP 6.6.1", "values": {"formation energy": -0.081}}, {"method": "OFR2", "program": "VASP 6.6.1", "notes": ["In our tests this functional took one or more elements, which it isn't run on, to energies that seem too low by over 0.1 eV per atom. A compound could do the same."], "values": {"formation energy": -0.074}}, {"method": "revTPSS", "program": "VASP 6.6.1", "notes": ["In our tests this functional took one or more elements, which it isn't run on, to energies that seem too low by over 0.1 eV per atom. A compound could do the same."], "values": {"formation energy": -0.067}}, {"method": "r²SCAN", "program": "our DFT code", "notes": ["Its formation energy is from ω-Ti (space group P6/mmm, lower in r²SCAN than its usual form) and fcc Ag (space group Fm-3m)."], "values": {"formation energy": -0.055, "cohesive energy": 3.83}, "vCPU_hours": 0.11, "longest_run": "Our DFT code, r²SCAN relaxation (4 atoms, 3,072 k-points, 6 steps): 14 s on 16 vCPUs (AMD EPYC)"}, {"method": "r²SCAN", "program": "VASP 6.6.1", "notes": ["Its formation energy is from ω-Ti (space group P6/mmm, lower in r²SCAN than its usual form) and fcc Ag (space group Fm-3m)."], "values": {"formation energy": -0.056, "cohesive energy": 3.82}}, {"method": "r²SCAN", "program": "ABINIT 10.8.3", "notes": ["Its formation energy is from ω-Ti (space group P6/mmm, lower in r²SCAN than its usual form) and fcc Ag (space group Fm-3m)."], "values": {"formation energy": -0.057}}, {"method": "r²SCAN+D3", "program": "our DFT code", "values": {"formation energy": -0.055}, "vCPU_hours": 0.078, "longest_run": "Our DFT code, r²SCAN+D3 single point (4 atoms, 432 k-points, spin-polarised, light settings): 10 s on 4 vCPUs (AMD EPYC)"}, {"method": "r²SCAN+D4", "program": "our DFT code", "values": {"formation energy": -0.048}, "vCPU_hours": 0.19, "longest_run": "Our DFT code, r²SCAN+D4 relaxation (4 atoms, 3,072 k-points, 6 steps): 31 s on 16 vCPUs (Intel Xeon)"}, {"method": "r²SCAN+rVV10", "program": "our DFT code", "notes": ["Its formation energy is from ω-Ti (space group P6/mmm, lower in r²SCAN+rVV10 than its usual form) and fcc Ag (space group Fm-3m)."], "values": {"formation energy": -0.055, "cohesive energy": 4.1}, "vCPU_hours": 0.1, "longest_run": "Our DFT code, r²SCAN+rVV10 single point with band energies (4 atoms, 726 k-points, bands at 288 k-points): 16 s on 4 vCPUs (AMD EPYC)"}, {"method": "r²SCAN-L", "program": "VASP 6.6.1", "notes": ["In our tests this functional took one or more elements, which it isn't run on, to energies that seem too low by over 0.1 eV per atom. A compound could do the same."], "values": {"formation energy": -0.042}}, {"method": "SCAN", "program": "VASP 6.6.1", "notes": ["Its formation energy is from ω-Ti (space group P6/mmm, ferrimagnetic in SCAN, unlike the real metal; SCAN puts this form 27 meV per atom lower than hcp Ti) and fcc Ag (space group Fm-3m)."], "values": {"formation energy": -0.08}}], "hybrid functionals": [{"method": "B3LYP", "program": "our DFT code", "values": {"formation energy": -0.062}, "vCPU_hours": 2.9, "longest_run": "Our DFT code, B3LYP single point (4 atoms, 432 k-points, spin-polarised): 4.5 min on 16 vCPUs (Intel Xeon)", "notes_on_the_results": {"notes": ["Its formation energy is from ω-Ti (space group P6/mmm, ferrimagnetic in the lowest state that our search found in B3LYP, unlike the real metal; B3LYP puts this form 15 meV per atom lower than hcp Ti) and fcc Ag (space group Fm-3m)."]}}, {"method": "HSE06", "program": "our DFT code", "values": {"formation energy": -0.041}, "vCPU_hours": 1.5, "longest_run": "Our DFT code, HSE06 relaxation (4 atoms, 432 k-points, 4 steps): 97 s on 16 vCPUs (AMD EPYC)", "notes_on_the_results": {"notes": ["Its formation energy is from ω-Ti (space group P6/mmm, ferrimagnetic in the lowest state that our search found in HSE06, unlike the real metal; HSE06 puts this form 38 meV per atom lower than hcp Ti) and fcc Ag (space group Fm-3m)."]}}, {"method": "HSE06", "program": "VASP 6.6.1", "values": {"formation energy": -0.027}, "notes_on_the_results": {"notes": ["Its formation energy is from ω-Ti (space group P6/mmm, antiferromagnetic in the lowest state that our search found in HSE06, unlike the real metal; HSE06 puts this form 54 meV per atom lower than hcp Ti) and fcc Ag (space group Fm-3m)."]}}, {"method": "HSE06+D3", "program": "our DFT code", "values": {"formation energy": -0.047}, "vCPU_hours": 3.3, "longest_run": "Our DFT code, HSE06+D3 relaxation (4 atoms, 432 k-points, 5 steps): 9.7 min on 16 vCPUs (Intel Xeon)", "notes_on_the_results": {"notes": ["Its formation energy is from ω-Ti (space group P6/mmm, ferrimagnetic in the lowest state that our search found in HSE06+D3, unlike the real metal; HSE06+D3 puts this form 37 meV per atom lower than hcp Ti) and fcc Ag (space group Fm-3m)."]}}, {"method": "HSEsol", "program": "our DFT code", "values": {"formation energy": -0.058}, "vCPU_hours": 2.5, "longest_run": "Our DFT code, HSEsol relaxation (4 atoms, 432 k-points, 5 steps): 3.5 min on 16 vCPUs (Intel Xeon)", "notes_on_the_results": {"notes": ["Its formation energy is from ω-Ti (space group P6/mmm, ferrimagnetic in the lowest state that our search found in HSEsol, unlike the real metal; HSEsol puts this form 27 meV per atom lower than hcp Ti) and fcc Ag (space group Fm-3m)."]}}, {"method": "PBE0", "program": "our DFT code", "values": {"formation energy": -0.042}, "vCPU_hours": 1.9, "longest_run": "Our DFT code, PBE0 single point (4 atoms, 432 k-points, spin-polarised): 2.4 min on 16 vCPUs (AMD EPYC)", "notes_on_the_results": {"notes": ["Its formation energy is from ω-Ti (space group P6/mmm, ferrimagnetic in the lowest state that our search found in PBE0, unlike the real metal; PBE0 puts this form 38 meV per atom lower than hcp Ti) and fcc Ag (space group Fm-3m)."]}}, {"method": "r²SCAN0", "program": "our DFT code", "values": {"formation energy": -0.006}, "vCPU_hours": 5.0, "longest_run": "Our DFT code, r²SCAN0 single point (4 atoms, 432 k-points, spin-polarised): 8.9 min on 16 vCPUs (Intel Xeon)", "notes_on_the_results": {"notes": ["Its formation energy is from ω-Ti (space group P6/mmm, ferrimagnetic in the lowest state that our search found in r²SCAN0, unlike the real metal; r²SCAN0 puts this form 99 meV per atom lower than hcp Ti) and fcc Ag (space group Fm-3m)."]}}, {"method": "r²SCANh", "program": "our DFT code", "values": {"formation energy": -0.041}, "vCPU_hours": 1.6, "longest_run": "Our DFT code, r²SCANh relaxation (4 atoms, 432 k-points, 4 steps): 1.9 min on 16 vCPUs (AMD EPYC)", "notes_on_the_results": {"notes": ["Its formation energy is from ω-Ti (space group P6/mmm, ferrimagnetic in the lowest state that our search found in r²SCANh, unlike the real metal; r²SCANh puts this form 41 meV per atom lower than hcp Ti) and fcc Ag (space group Fm-3m)."]}}], "the RPA": [{"method": "RPA", "program": "VASP 6.6.1", "structure_from": "r²SCAN", "qualified_as": {"formation energy": "from hcp Ti"}, "uncertainty_of_the_calculation": {"formation energy": 0.03, "cohesive energy": 0.31}, "notes": ["The RPA's orbitals, r²SCAN's and not PBEsol's, were chosen here partly because they matched measured energies and volumes slightly better, in tests that may have included this crystal."], "values": {"formation energy": -0.05, "cohesive energy": 3.72}}]}, "without_a_value": [{"methods": ["AFQMC on cohesion, on r²SCAN in our DFT code"], "why": "Our set-up doesn't run it: As it's set up here, AFQMC walks closed shells at one k-point, so it takes only an insulator without moments, and this crystal isn't one."}, {"methods": ["diffusion Monte Carlo on cohesion, on r²SCAN in our DFT code"], "why": "Our set-up doesn't run it: As it's set up here, diffusion Monte Carlo takes only an insulator without moments, and this crystal isn't one."}]}